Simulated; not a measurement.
{"formula": "CdMnInCl5", "space_group": "C2/c", "property": "relaxed structure and formation energy", "method": {"name": "r²SCAN+U+rVV10 (U = 1.7 eV on Mn)", "program": "dft", "known_error": "On oxides and halides with a U in our tests, it missed measured formation enthalpies by 0.03 eV per atom and volumes by 2% on average. Its competing phases and elements may have used any of our builds. Put on one zero, their energies agreed within 0.13 meV per atom in nine of ten, but about one magnetic run in fifty ended in another state."}, "notes": ["A learned potential took the relaxation's first steps, and DFT finished it. No distortion of lower symmetry was looked for, except any that an order of spins or orbitals brings, so the crystal may be unstable against one.", "The hull is built from a list of measured and predicted phases of these elements, in the same method. Most of those were relaxed by a learned potential and then loosely by DFT, which in a few left the potential's cell as it was.", "The energies of the metals with a U, and of O₂, F₂ and Cl₂, each have a shift that is fitted to measured formation enthalpies.", "A label such as Cl1 counts that element's sites, in the structure's order.", "The formation energy is relative to hcp Cd, Mn's fitted energy, fcc In and Cl₂'s fitted energy.", "Our list of phases has no other structure of this formula, so none was compared.", "Its gap is called direct or indirect in the zone of the magnetic cell, which is twice as large as the crystal's primitive cell and folds its bands.", "In our tests on five chlorides and bromides, the gap in r²SCAN with a U was up to 1.5 eV too narrow.", "r²SCAN+U+rVV10 can choose the wrong magnetic order, or give one to a crystal that really has none."], "structure": {"cell": {"a": 8.634, "b": 11.741, "c": 9.284, "beta": 111.14}, "sites": [["Cd", "4a", 0, 0, 0], ["Mn", "4e", 0, 0.3196, 0.25], ["In", "4e", 0, 0.6574, 0.25], ["Cl", "4e", 0, 0.9138, 0.25], ["Cl", "8f", 0.1228, 0.2039, 0.1114], ["Cl", "8f", 0.19, 0.4279, 0.4544]], "relaxed_in": "r²SCAN+U+rVV10 (U = 1.7 eV on Mn)", "before_relaxation": {"source": "a calculated one from the Alexandria database", "space_group": "C2/c", "cell": {"a": 8.923, "b": 12.024, "c": 9.558, "beta": 113.14}, "sites": [["Cd", "4a", 0, 0, 0], ["Mn", "4e", 0, 0.3154, 0.25], ["In", "4e", 0, 0.6612, 0.25], ["Cl", "4e", 0, 0.9188, 0.25], ["Cl", "8f", 0.1142, 0.2048, 0.1129], ["Cl", "8f", 0.1861, 0.4336, 0.4347]]}}, "values": {"formation_energy_eV_per_atom": -1.305, "energy_above_hull_meV_per_atom": 62, "band_gap_eV": 3.22, "gap_is_direct": false, "least_direct_gap_eV": 3.23, "density_g_per_cm3": 3.48, "volume_Å3_per_atom": 27.43, "magnetic_order": "antiferromagnetic", "kind_of_order_is_decided_in_this_method": true, "net_moment_μB_per_formula_unit": 0.0, "dimensions_of_bonding": 3, "is_polar": false, "nearest_neighbours_Å": {"Mn–Cl": 2.37, "Cd–Cl": 2.53, "In–Cl": 3.01}, "neighbours": {"Cd": "6 Cl (2 at 2.53, 2 at 2.67 and 2 at 2.69 Å) [CdCl₆ octahedron, angles 82 to 98°]", "Mn": "4 Cl (2 at 2.37 and 2 at 2.38 Å) [MnCl₄ tetrahedron, angles 101 to 115°]", "In": "7 Cl at 3.01 to 3.53 Å [2 more Cl at 3.80 Å]", "Cl1": "2 Cd at 2.53 Å (133° apart) and 1 In at 3.01 Å", "Cl2": "1 Mn at 2.37 Å, 1 Cd at 2.67 Å (Mn–Cl–Cd 122°) and 2 In at 3.09 and 3.53 Å", "Cl3": "1 Mn at 2.38 Å, 1 Cd at 2.69 Å (Mn–Cl–Cd 131°) and 1 In at 3.36 Å"}, "shortest_distances_of_other_pairs_Å": {"Mn–In": 3.97}, "lowest_mixture_of_other_formulas": [{"formula": "MnInCl3", "space_group": "Pnma", "share_of_atoms": 0.625, "formation_energy_eV_per_atom": -1.373, "structure_is_by_analogy": true}, {"formula": "CdCl2", "space_group": "R-3m", "share_of_atoms": 0.375, "formation_energy_eV_per_atom": -1.354, "structure_is_from": "the Materials Project"}], "energy_above_that_mixture_meV_per_atom": 62}, "notes_on_the_results": {"notes": ["The lowest orders that were compared lie within 1 meV per magnetic atom of each other, so in this method the crystal would order only below about 10 K, if at all, unless other pairs of spins couple more strongly.", "Through its 6 Cl, Cd shares edges with 4 In, and corners with 2 Cd (Cd–Cl–Cd 133°) and 4 Mn. Through its 4 Cl, Mn shares an edge with 1 In, and corners with 4 Cd and 4 In. Through its 7 Cl, In shares edges with 4 Cd, 1 Mn and 2 In, and corners with 4 Mn.", "Occupations of the d shells' natural orbitals, out of 1 for each spin, with U = 1.7 eV on Mn: Mn, majority 1.00 × 3, 0.99 × 2 and minority 0.08, 0.07, 0.06, 0.04, 0.03."]}, "run_times": {"relaxation_and_ground_state": ["The learned potential PET-OMat, first guess at the structure, which DFT may not use (16 atoms): 9 s on 4 vCPUs (AMD EPYC).", "r²SCAN+U+rVV10 single point, 15 runs (spin-polarised): from 4 s (16 atoms, 24 k-points, light settings) to 24 s (32 atoms, 18 k-points, light settings) on 16 vCPUs, summing to 3.4 min.", "r²SCAN+U+rVV10 relaxation, 4 runs (spin-polarised): from 23 s (16 atoms, 100 k-points, 2 steps) to 41 s (16 atoms, 96 k-points, 2 steps) on 16 vCPUs (Intel Xeon), summing to 2.2 min.", "r²SCAN+U+rVV10 single point with band energies, 4 runs (32 atoms, 48 k-points, spin-polarised): from 33 s (bands at 6 k-points) to 1.7 min (bands at 56 k-points) on 16 vCPUs (Intel Xeon), summing to 4.3 min.", "Together these used 2.7 vCPU-hours."]}}